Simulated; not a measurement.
{"formula": "SrSc2Pd3", "space_group": "P4/mmm", "property": "plasma frequency and Fermi velocity", "method": {"name": "r²SCAN", "program": "The DFT code and BoltzTraP2 26.3.1", "known_error": "In our tests on 28 metals, its plasma frequencies missed the measured ones by 13% in the median and were mostly too high, most of all in the magnets Fe and FeSn, at 1.7 and 2.6 times the measured."}, "notes": ["BoltzTraP2 interpolated the bands from 180 irreducible k-points. The sums over the Fermi surface are at 300 K, without spin–orbit coupling. The plasma frequency is Drude's, unscreened. All electrons are taken to have one mean free path λ, which isn't calculated. Correlations that make electrons heavier are left out."], "values": {"plasma_frequency_eV": 5.22, "rms_fermi_velocity_1e5_m_per_s": 5.96, "resistivity_times_mean_free_path_1e-16_ohm_m2": 11.5, "lowest_plasma_frequency_eV": 4.46, "highest_plasma_frequency_eV": 5.56, "resistivity_times_mean_free_path_along_best_axis_1e-16_ohm_m2": 10.6, "resistivity_times_mean_free_path_along_worst_axis_1e-16_ohm_m2": 13.9}, "structure": {"cell": {"a": 3.382, "c": 10.594}, "sites": [["Sr", "1a", 0, 0, 0], ["Sc", "2g", 0, 0, 0.346], ["Pd", "1d", 0.5, 0.5, 0.5], ["Pd", "2h", 0.5, 0.5, 0.2149]], "relaxed_in": "r²SCAN", "starting_structure": "a calculated one from the Alexandria database"}, "ground_state": {"method": "r²SCAN", "program": "dft", "energy_above_hull_meV_per_atom": 22, "magnetic_order": "none"}, "notes_on_the_results": {"notes": ["The plasma frequency is 5.56 eV in the ab plane and 4.46 along c, with a root mean square of 5.22. On their own k-mesh, these sums have 0.59 states per eV and atom at the Fermi level.", "The resistivity times λ is 10.6 × 10⁻¹⁶ Ω m² in the ab plane and 13.9 along c, with a harmonic mean of 11.5."]}, "run_times": {"this_property": ["r²SCAN single point with band energies, 2 runs (6 atoms, 384 k-points): 13 s (bands at 180 k-points) and 14 s (bands at 72 k-points) on 4 vCPUs (AMD EPYC).", "r²SCAN single point with band energies (6 atoms, 384 k-points, bands at 320 k-points): 8 s on 16 vCPUs (AMD EPYC).", "BoltzTraP2, band interpolation and Boltzmann transport, 2 runs (6 atoms, 5 bands): 7 s (72 irreducible k-points) and 8 s (180 irreducible k-points) on 4 vCPUs (AMD EPYC).", "Together these used 4.9 vCPU-minutes."]}}